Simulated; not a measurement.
{"formula": "Cs2RbScF6", "space_group": "I4/m", "property": "electric field gradients and quadrupole couplings", "method": {"name": "r²SCAN", "program": "dft", "known_error": "In our tests on 74 crystals, 83 quadrupole couplings of various elements lay typically 10% from the measured ones, and within 25% four times in five, though small ones can be far off."}, "notes": ["The gradients are for atoms at rest. Vzz is the tensor's principal value of largest size. A coupling is the size of eQVzz/h, for the isotope's tabulated quadrupole moment Q (Stone, IAEA, INDC(NDS)-0833, 2021). A site's number counts its element's sites in the structure's order.", "The remaining notes are on the crystal's structure and ground state.", "The gap of a halide in r²SCAN is typically 25 to 35% too narrow, by our tests."], "values": {"sites": {"Cs": {"Vzz_1e21_V_per_m2": -3.02, "asymmetry": 0.0, "isotope": "133Cs", "quadrupole_coupling_size_MHz": 0.251, "highest_NQR_line_MHz": 0.054}, "Rb": {"Vzz_1e21_V_per_m2": 0.27, "asymmetry": 0.0, "isotope": "87Rb", "quadrupole_coupling_size_MHz": 0.863, "highest_NQR_line_MHz": 0.432}, "Sc": {"Vzz_1e21_V_per_m2": 0.124, "asymmetry": 0.0, "Vzz_axis": "along c (towards a neighbouring F)", "isotope": "45Sc", "quadrupole_coupling_size_MHz": 0.659, "highest_NQR_line_MHz": 0.141}, "F1": {"Vzz_1e21_V_per_m2": 1.45, "asymmetry": 0.0}, "F2": {"Vzz_1e21_V_per_m2": 1.6, "asymmetry": 0.13}}}, "structure": {"cell": {"a": 6.595, "c": 9.444}, "sites": [["Cs", "4d", 0, 0.5, 0.25], ["Rb", "2a", 0, 0, 0], ["Sc", "2b", 0, 0, 0.5], ["F", "4e", 0, 0, 0.2857], ["F", "8h", 0.2501, 0.3228, 0]], "relaxed_in": "r²SCAN", "starting_structure": "a calculated one from the Alexandria database"}, "ground_state": {"method": "r²SCAN", "program": "dft", "energy_above_hull_meV_per_atom": 0, "magnetic_order": "none"}, "run_times": {"this_property": ["r²SCAN single point with electric field gradients (10 atoms, 200 k-points): 15 s on 4 vCPUs (Intel Xeon)."]}}